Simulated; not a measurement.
{"formula": "SiTe2", "space_group": "I-42d", "property": "surface energy and band edges", "of": {"face": "(1 1 0)", "termination": "SiTe2, with SiTe2 at 2.24 Å beneath it as cut"}, "method": {"name": "r²SCAN+rVV10 on a slab, with HSE06 for the band edges that are marked so", "program": "dft", "known_error": "In our tests on ten faces, ionisation energies were on average 0.4 eV off in HSE06 and 0.8 in r²SCAN, and up to 1.1 and 1.7 too low (MgO), and seven faces' affinities 0.3 and 0.4 eV off on average, and up to 0.9 and 1.2; the surface energy is untested."}, "notes": ["The cut breaks 4.5 Si–Te (2.52 Å) bonds per nm², for the two new faces together.", "The slab is bare and stoichiometric. A learned potential (PET-OMat) chose its cut and starting positions, from which r²SCAN+rVV10 relaxed it, with its middle held. A reconstruction may have been missed.", "The remaining notes are on the crystal's structure and ground state.", "Without spin–orbit coupling, a narrow gap in r²SCAN+rVV10 of a compound of Sb, Te, Hg or Tl can be too wide as well as too narrow.", "With spin–orbit coupling a gap in r²SCAN+rVV10 is usually too narrow, so it needn't be nearer the real one than the gap without."], "structure": {"cell": {"a": 6.337, "c": 9.912}, "sites": [["Si", "4a", 0, 0, 0], ["Te", "8d", 0.2403, 0.25, 0.125]], "relaxed_in": "r²SCAN+rVV10", "starting_structure": "a calculated one from the Open Quantum Materials Database", "slab": {"atoms": 30, "thickness_A": 22.4, "surface_cell": {"a": 6.68, "b": 6.68, "gamma": 95.8}}}, "values": {"surface_energy_J_per_m2": 0.54, "ionisation_energy_eV": 5.66, "electron_affinity_eV": 4.49, "ionisation_energy_hse06_eV": 5.88, "electron_affinity_hse06_eV": 4.32, "gap_at_face_eV": 1.17, "tensile_surface_stress_averaged_over_directions_N_per_m": 0.2, "outer_atoms_move_out_from_slab_middle_A": {"Te": {"least": -0.02, "greatest": 0.66}, "Si": -0.44}}, "ground_state": {"method": "r²SCAN+rVV10", "program": "dft", "energy_above_hull_meV_per_atom": 3, "magnetic_order": "none"}, "notes_on_the_results": {"notes": ["The values leave out spin–orbit coupling, which takes the crystal's gap from 1.17 to 1.00 eV, and can move both band edges."]}, "run_times": {"this_property": ["The learned potential PET-OMat, first guess at the structure, which DFT may not use (6 atoms): 7 s on 4 vCPUs (AMD EPYC).", "The learned potential PET-OMat, screening and relaxations of candidate slabs, 3 runs (at most 128 atoms): from 38 s (1 face) to 6.5 min (14 faces) on 16 vCPUs (AMD EPYC), summing to 8.0 min.", "r²SCAN+rVV10 relaxation in a fixed cell, 8 runs (cell with vacuum): from 22 s (30 atoms, 9 k-points, 6 steps) to 88 s (48 atoms, 8 k-points, 7 steps) on 16 vCPUs, summing to 6.2 min.", "r²SCAN+rVV10 single point, 12 runs: from 11 s (12 atoms, 105 k-points) to 86 s (30 atoms, 81 k-points, cell with vacuum) on 16 vCPUs, summing to 5.7 min.", "r²SCAN+rVV10 single point, 7 runs: from 9 s (6 atoms, 54 k-points) to 30 s (18 atoms, 9 k-points, cell with vacuum) on 4 vCPUs (Intel Xeon), summing to 2.3 min.", "r²SCAN+rVV10 single point with band energies, 4 runs (cell with vacuum): from 41 s (30 atoms, 9 k-points, bands at 20 k-points) to 88 s (48 atoms, 15 k-points, bands at 14 k-points) on 16 vCPUs (Intel Xeon), summing to 4.5 min.", "r²SCAN+rVV10 single point with band energies (6 atoms, 75 k-points, bands at 1 k-point): 8 s on 4 vCPUs (Intel Xeon).", "HSE06 single point with band energies (6 atoms, 75 k-points, bands at 4 k-points): 25 s on 16 vCPUs (AMD EPYC).", "HSE06 single point, 4 runs (cell with vacuum): from 17 s (18 atoms, 4 k-points) to 4.5 min (36 atoms, 6 k-points) on 16 vCPUs, summing to 6.4 min.", "Together these used 8.5 vCPU-hours.", "These runs were for 4 cuts of its faces together."]}}